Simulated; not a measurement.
{"material": "amorphous Hf₅₇Al₃₇Zr₆ oxide", "family": "amorphous high-κ oxides", "design": {"base": "Hf", "second": "Al", "second_percent": 37, "third": "Zr", "third_percent": 6, "fourth": null, "fourth_percent": 0, "nitrogen": 0}, "nominal_atomic_percent": {"Al": 13.14, "Hf": 20.25, "O": 64.48, "Zr": 2.13}, "method": "One cell of this glass, which learned potentials quenched from the melt and DFT then relaxed. One cell's values scatter about the glass's. Springs kept the hot anions from pairing. So fast a quench leaves more disorder than a real glass has, and the composition may really crystallise or unmix. VASP then calculated the cells in r²SCAN+rVV10 at one k-point, without spin. A cell counts as relaxed if no force is over 0.15 eV/Å. A learned potential proposes how the ions follow a strain or a field, and directions in which it slides are pinned. That can leave one cell's modulus a fifth too high. The moduli are Voigt's averages, an upper bound. Neighbours are counted within 1.32 times the cation's usual distance to its three nearest anions, and their means are over the cations. The mean bond length averages each kind of bond's median. The formation energy is from the elements' crystals and molecules, whose runs had their own cutoff and k-meshes, with no correction. The electrons' responses are plain r²SCAN's. The spectrum is of independent electrons on a finer mesh, with the empty bands raised by HSE06's shift. Tauc's line is fitted where α is 30,000 to 200,000 per cm, and no gap is given where it ends well below the cells' lowest transitions. The index is at 633 nm, from ε∞ in a finite field, with that spectrum's dispersion.", "check_against_measurements": {"summary": "Against measurements on dense films and bulk glasses of oxides and oxynitrides, this method's mean error, and its root-mean-square error in a change, were: density 1% low and 5% (45 cases); Young's modulus 18% low and 21% (29 cases); index 1% high and 3% (34 cases); dielectric constant κ 3% low and 37% (76 cases); Tauc gap 13% low and 23% (31 cases, and 1 with no value). Over amorphous materials of all sorts, they were 1% high and 2% for 50 bond lengths, and 1% high and 13% for 53 coordination numbers. No formation energy or thermal conductivity was compared.", "properties": {"density": {"bar": "met", "least_change_taken_as_resolved": "12%"}, "Young's modulus": {"bar": "missed, with an error in a change of 21% (23% among films), against a bar of 11% and 64% for predicting no change", "least_change_taken_as_resolved": "26%"}, "refractive index": {"bar": "missed, with an error in a change of 4.1% among films, against a bar of 3.5% and 19% for predicting no change", "least_change_taken_as_resolved": "7%"}, "dielectric constant κ": {"bar": "missed, with an error in a change of 37% (45% among films), against a bar of 15% and 90% for predicting no change", "least_change_taken_as_resolved": "57%"}, "Tauc gap": {"bar": "missed, with an error in a change of 23%, against a bar of 9% and 39% for predicting no change", "least_change_taken_as_resolved": "26%"}, "mean bond length": {"bar": "missed, with an error in a change of 2.7% among films, against a bar of 2% and 22% for predicting no change", "least_change_taken_as_resolved": "4%"}, "mean coordination number": {"bar": "missed, with an error in a change of 13% (15% among films), against a bar of 10% and 69% for predicting no change", "least_change_taken_as_resolved": "17%"}}}, "atoms_in_the_cell": {"Al": 14, "Hf": 21, "O": 67, "Zr": 2}, "density_g_per_cm3": 7.266, "youngs_modulus_gpa": 158.544, "mean_coordination": 5.811, "mean_bond_length_angstrom": 2.021, "formation_energy_ev_per_atom": -3.523, "bulk_modulus_gpa": 114.411, "shear_modulus_gpa": 62.466, "failures": [], "structure_from_the_learned_potential": {"cubic_cell_side_angstrom": 10.75, "positions_angstrom": {"Al": [[1.292, 2.63, 2.03], [6.888, 0.864, 9.853], [8.338, 2.351, 6.261], [2.152, 6.827, 9.155], [7.611, 5.279, 6.87], [1.112, 9.638, 8.962], [4.917, 5.909, 5.817], [7.631, 6.972, 4.264], [0.811, 1.805, 7.598], [6.968, 7.058, 9.296], [1.206, 8.037, 1.066], [3.885, 3.14, 1.594], [9.586, 9.227, 3.236], [0.584, 5.543, 0.992]], "Hf": [[8.954, 10.451, 7.301], [2.75, 8.854, 6.155], [9.775, 0.132, 10.515], [1.406, 4.941, 6.553], [5.688, 0.829, 2.117], [4.09, 8.922, 3.048], [6.625, 3.708, 3.232], [2.327, 3.437, 9.709], [9.533, 4.504, 3.847], [0.918, 7.087, 3.869], [4.664, 6.41, 0.717], [5.806, 8.787, 6.395], [4.5, 1.532, 7.975], [4.326, 9.13, 9.337], [9.873, 7.432, 6.658], [7.139, 8.907, 1.37], [9.092, 1.571, 2.251], [0.679, 1.099, 4.718], [8.233, 5.4, 1.067], [2.162, 0.079, 1.025], [5.824, 3.806, 10.077]], "O": [[9.892, 5.377, 10.653], [1.249, 7.124, 6.114], [7.268, 1.608, 3.086], [6.701, 10.738, 0.639], [0.256, 1.197, 1.066], [6.438, 2.262, 8.856], [1.023, 6.867, 10.487], [2.62, 3.52, 2.905], [10.589, 2.754, 3.288], [2.199, 5.194, 8.517], [0.38, 3.243, 8.619], [5.941, 5.174, 7.002], [5.303, 0.162, 9.342], [3.876, 0.086, 2.123], [7.815, 7.269, 0.207], [0.136, 0.444, 8.713], [8.535, 3.573, 2.127], [2.649, 8.909, 1.498], [5.296, 4.614, 4.472], [6.158, 7.219, 5.139], [8.586, 6.051, 5.529], [3.561, 7.27, 10.039], [7.499, 0.868, 6.596], [5.478, 8.423, 0.263], [0.524, 9.438, 10.705], [4.873, 2.58, 3.078], [4.201, 7.421, 6.571], [7.696, 5.545, 3.244], [10.507, 5.675, 7.534], [4.417, 2.044, 6.059], [2.447, 1.801, 8.362], [0.186, 8.452, 2.446], [4.816, 7.162, 2.534], [4.184, 9.956, 7.383], [4.203, 3.333, 8.921], [7.832, 4.24, 10.13], [8.105, 3.332, 4.799], [2.704, 2.074, 0.682], [10.005, 1.49, 6.481], [5.382, 2.341, 0.7], [10.367, 8.902, 7.911], [10.045, 5.746, 2.33], [2.673, 10.318, 9.864], [1.457, 2.823, 5.954], [8.055, 8.86, 6.463], [1.732, 1.031, 3.076], [9.806, 0.186, 3.844], [6.03, 9.688, 2.861], [1.72, 6.462, 2.074], [6.077, 8.298, 8.386], [8.974, 10.075, 1.555], [1.077, 3.892, 0.693], [6.168, 4.767, 1.423], [0.453, 5.181, 4.711], [3.243, 5.044, 5.754], [2.189, 8.395, 8.251], [8.55, 1.632, 0.228], [4.461, 9.51, 4.991], [8.214, 6.371, 8.192], [8.41, 3.747, 7.333], [8.117, 8.185, 3.098], [10.102, 8.186, 4.753], [2.469, 8.276, 4.185], [8.223, 10.544, 9.155], [1.496, 10.562, 5.995], [3.778, 4.509, 0.408], [5.804, 5.868, 9.85]], "Zr": [[3.679, 3.298, 4.735], [9.52, 4.505, 8.934]]}}, "structure_relaxed_by_dft": {"cubic_cell_side_angstrom": 10.713, "positions_angstrom": {"Al": [[1.262, 2.609, 2.005], [6.881, 0.882, 9.848], [8.275, 2.333, 6.24], [2.141, 6.805, 9.109], [7.581, 5.248, 6.846], [1.112, 9.612, 8.927], [4.889, 5.888, 5.828], [7.593, 6.948, 4.258], [0.842, 1.752, 7.519], [6.948, 7.029, 9.257], [1.22, 8.003, 1.053], [3.859, 3.127, 1.581], [9.558, 9.184, 3.216], [0.593, 5.518, 0.981]], "Hf": [[8.942, 10.419, 7.276], [2.747, 8.829, 6.136], [9.731, 0.115, 10.473], [1.392, 4.893, 6.55], [5.663, 0.835, 2.128], [4.086, 8.896, 3.039], [6.586, 3.707, 3.221], [2.323, 3.401, 9.647], [9.491, 4.492, 3.843], [0.922, 7.042, 3.854], [4.624, 6.387, 0.736], [5.805, 8.789, 6.381], [4.516, 1.503, 7.942], [4.316, 9.103, 9.325], [9.84, 7.408, 6.639], [7.098, 8.877, 1.384], [9.043, 1.562, 2.236], [0.663, 1.099, 4.684], [8.205, 5.39, 1.067], [2.15, 0.074, 1.027], [5.798, 3.812, 10.025]], "O": [[9.858, 5.363, 10.624], [1.249, 7.09, 6.089], [7.239, 1.62, 3.091], [6.692, 10.707, 0.661], [0.241, 1.207, 1.045], [6.431, 2.259, 8.816], [1.011, 6.843, 10.44], [2.587, 3.498, 2.883], [10.542, 2.731, 3.283], [2.208, 5.173, 8.488], [0.411, 3.232, 8.51], [5.912, 5.144, 7.015], [5.29, 0.171, 9.353], [3.852, 0.088, 2.131], [7.772, 7.253, 0.201], [0.125, 0.448, 8.662], [8.502, 3.567, 2.119], [2.669, 8.863, 1.474], [5.274, 4.604, 4.476], [6.138, 7.19, 5.157], [8.56, 6.02, 5.509], [3.539, 7.248, 10.001], [7.446, 0.836, 6.57], [5.423, 8.42, 0.298], [0.526, 9.407, 10.671], [4.839, 2.577, 3.066], [4.181, 7.413, 6.569], [7.668, 5.534, 3.226], [10.48, 5.667, 7.527], [4.416, 2.029, 6.022], [2.459, 1.77, 8.301], [0.201, 8.413, 2.428], [4.876, 7.151, 2.549], [4.193, 9.944, 7.363], [4.19, 3.315, 8.875], [7.8, 4.245, 10.089], [8.053, 3.336, 4.794], [2.702, 2.051, 0.662], [9.949, 1.494, 6.429], [5.373, 2.346, 0.697], [10.325, 8.867, 7.911], [10.038, 5.73, 2.336], [2.66, 10.289, 9.817], [1.472, 2.797, 5.889], [8.047, 8.817, 6.437], [1.712, 1.002, 3.045], [9.761, 0.175, 3.823], [6.017, 9.68, 2.887], [1.755, 6.432, 2.049], [6.066, 8.282, 8.368], [8.949, 10.03, 1.549], [1.059, 3.86, 0.665], [6.132, 4.773, 1.411], [0.451, 5.144, 4.708], [3.227, 5.03, 5.752], [2.176, 8.371, 8.21], [8.508, 1.634, 0.205], [4.443, 9.493, 4.984], [8.192, 6.337, 8.164], [8.391, 3.725, 7.312], [8.088, 8.152, 3.092], [10.08, 8.155, 4.726], [2.46, 8.264, 4.167], [8.188, 10.51, 9.119], [1.467, 10.571, 6.039], [3.75, 4.492, 0.398], [5.764, 5.874, 9.824]], "Zr": [[3.646, 3.282, 4.72], [9.499, 4.48, 8.907]]}}, "run_times": ["melt and quench on the learned potential PET-MAD-S 1.6 (with VASP's single points, to correct its pressure), 6 runs (96 to 104 atoms): 3,709 to 7,655 s each on 4 vCPUs (AMD EPYC, Intel Xeon).", "r²SCAN+rVV10 relaxation in VASP, 6 runs (96 to 104 atoms): 221 to 781 s each on 16 vCPUs (AMD EPYC, Intel Xeon).", "r²SCAN response to a field in VASP, 4 runs (96 to 104 atoms): 679 to 1,730 s each on 16 vCPUs (AMD EPYC, Intel Xeon).", "r²SCAN+rVV10 force constants in VASP, 4 runs (96 to 104 atoms): 613 to 805 s each on 16 vCPUs (AMD EPYC, Intel Xeon).", "r²SCAN+rVV10 elastic constants in VASP, 6 runs (96 to 104 atoms): 943 to 1,498 s each on 16 vCPUs (AMD EPYC).", "HSE06 levels in VASP, 4 runs (96 to 104 atoms): 176 to 244 s each on 16 vCPUs (AMD EPYC).", "r²SCAN optical spectrum in VASP, 4 runs (96 to 104 atoms): 468 to 826 s each on 16 vCPUs (AMD EPYC, Intel Xeon)."]}